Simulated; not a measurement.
{"formula": "CdCoIO6", "space_group": "P312", "property": "refractive index and optical absorption", "method": {"name": "r²SCAN by independent particles, moved to HSE06's gap, without excitons, local fields, phonons or spin–orbit coupling", "program": "dft"}, "notes": ["The onsets share the error of HSE06's gap. In our tests on eight compounds of Cr, Fe, Co or Ni without moments, HSE06's gap was always wider than the measured one, by 0.5 to 2.3 eV, about as much as it lay above plain r²SCAN's.", "The remaining notes are on the crystal's structure and ground state.", "The gap of an oxide of Zn, Cd, In or tetravalent Sn in r²SCAN is often half the real one."], "caution": "Some of these results are doubtful; see the notes after them.", "values": {"refractive_index_at_long_wavelengths": 2.09, "electronic_permittivity": 4.35, "refractive_index_at_589_nm": 2.15, "refractive_index_at_589_nm_by_polarisation": {"across c": 2.21, "along c": 2.01}, "birefringence_at_long_wavelengths": 0.173, "birefringence_at_589_nm": 0.201, "abbe_number": 24, "onset_of_direct_absorption_at_1_per_μm_eV": 3.98, "onset_above_band_gap_eV": 0.72, "onset_of_direct_absorption_at_10_per_μm_eV": 4.29, "direct_absorption_at_589_nm_per_μm": 0, "efficiency_of_an_ideal_solar_cell_0.5_μm_thick_by_direct_absorption_percent": 0.2}, "structure": {"cell": {"a": 4.984, "c": 4.888}, "sites": [["Cd", "1a", 0, 0, 0], ["Co", "1d", "1/3", "2/3", 0.5], ["I", "1f", "2/3", "1/3", 0.5], ["O", "6l", 0.3687, -0.0001, 0.7143]], "relaxed_in": "r²SCAN", "starting_structure": "a calculated one from the Alexandria database"}, "ground_state": {"method": "r²SCAN", "program": "dft", "energy_above_hull_meV_per_atom": 0, "magnetic_order": "none"}, "notes_on_the_results": {"notes": ["The shift to HSE06's gap, of 1.82 eV, is probably set by d or f levels. It would then be false for the other transitions, and this spectrum far from the real one.", "Every transition is moved up by 1.82 eV, which makes the least direct gap 3.63 eV, as in HSE06. The band gap in HSE06 is 3.27 eV, and without phonons nothing is absorbed between the two.", "The transition across r²SCAN's least direct gap, at Γ, is weak: its Kane energy 2|p|²/m is 0.07 eV, as a mean over polarisations (0.11 across c and 0.00 along c). That is summed over the 2 transitions within about 0.03 eV of the lowest. The first transition at that point whose mean Kane energy is 1 eV or more lies 1.63 eV higher.", "Direct absorption that is under 1 per μm, but can still matter in a thick piece, begins at the least direct gap of 3.63 eV.", "The polarisations' onsets lie close together: their spread, from where one reaches 1 per μm to where all do, is 0.01 eV.", "Up to 11 eV, the mean ε₂, smoothed by 0.1 eV, has 7 peaks, of which the lowest in energy and the most prominent are 3.0 at 4.6 eV, 5.1 at 6.3 eV, 4.2 at 8.2 eV and 2.8 at 9.5 eV.", "The shift exceeds the gap that it corrects, so the strength of the absorption near the edge is uncertain. If p, d or f levels of I form a band edge, spin–orbit coupling mixes them, which can brighten a weak or forbidden transition, though not one that parity forbids.", "If this gap lies between the filled and the empty d levels of Co, HSE06 may overstate it, since in pyrite it sets such levels over 1 eV farther apart than GW does (Zhang and Jiang, 2021, Front. Chem. 9, 747972). The onsets would then be too high, and the index too low."], "on_the_method": {"known_error": "In our test on pyrite, in which so large a shift was set by d levels, this method put the edge of absorption over 1 eV too high."}}, "run_times": {"this_property": ["HSE06 single point with band energies (9 atoms, 96 k-points, bands at 2 k-points): 11 s on 16 vCPUs (AMD EPYC).", "r²SCAN single point with independent-particle optics (9 atoms, 6×6×6 k-mesh, 75 bands, k·p interpolation between the k-points): 58 s on 4 vCPUs (Intel Xeon).", "r²SCAN single point with independent-particle optics (9 atoms, 6×6×6 k-mesh, 1 k-point for the optics, 18 empty bands): 16 s on 4 vCPUs (Intel Xeon).", "Together these used 7.9 vCPU-minutes."]}}